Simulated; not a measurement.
{"formula": "Ba4NbAs4", "space_group": "P4_2/nmc", "property": "Bader charges", "method": {"name": "r²SCAN+rVV10, with Bader's analysis of the density", "program": "our DFT code", "known_error": "In our tests on over 100 crystals, our DFT code's and VASP's mean charges of an element differed by 0.01 e in the median, and by about 0.3 e at most, in perchlorates, where our DFT code's match a calculation with all the electrons."}, "notes": ["A Bader charge is not an oxidation state: in a salt it's usually smaller, and in an alloy it also counts how the atoms share the space.", "Our own script averages the atoms' charges, and gives any maximum of the density on a bond between two like atoms of a non-metal or metalloid to those atoms.", "Electrons between the atoms, as in an electride, count as an atom's unless the density has a maximum there."], "caution": "The crystal's structure or ground state is in some doubt; see the notes after the results.", "values": {"mean_charges_e": {"Ba": 1.27, "Nb": 1.17, "As": -1.57}, "mean_basin_volumes_Å3": {"Ba": 30.7, "Nb": 16.6, "As": 42.1}}, "structure": {"origin_choice": 2, "cell": {"a": 9.441, "c": 6.908}, "sites": [["Ba", "8g", 0.25, 0.0281, 0.5712], ["Nb", "2a", 0.75, 0.25, 0.75], ["As", "8g", 0.25, 0.529, 0.0506]], "relaxed_in": "r²SCAN+rVV10", "starting_structure": "a calculated one from the Alexandria database"}, "ground_state": {"method": "r²SCAN+rVV10", "program": "our DFT code", "energy_above_hull_meV_per_atom": 74, "magnetic_order": "ferromagnetic"}, "notes_on_the_results": {"notes": ["The remaining notes are on the crystal's structure and ground state.", "DFT often gives a metal weak moments that the real one lacks, so this one's may not be real."]}, "run_times": {"this_property": ["Our DFT code, r²SCAN+rVV10 single point with Bader charges (18 atoms, 144 k-points, spin-polarised): 1.8 min on 16 vCPUs (Intel Xeon)."]}}